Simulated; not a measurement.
{"material": "Fm-3m Co(100) on Pnma Cr₃C₂(001)", "family": "joints between two conductors", "design": {"substrate": "Cr3C2", "film": "Co Fm-3m", "fit": 1}, "method": "One abrupt interface between two stoichiometric slabs in vacuum, at 0 K, with the film strained to the substrate. Indices are on the axes of each space group's standard setting. Each crystal was relaxed beforehand in r²SCAN+rVV10 in VASP. The learned potential PET-MAD ranked its faces and endings, and with D3 chose the arrangement, and but for magnetic metals and some other magnets set the film's thinning and inner displacements and each slab's far face, which DFT holds as they are. r²SCAN+rVV10 in our DFT code (PAW, 480 eV, dipole correction) relaxed up to 6 Å on each side of the interface, and the same atoms of each slab alone, for up to three pairs of endings. The values are those of the pair with the highest work of separation less the cost of its two cuts, which is the potential's less what the bare slabs gain in DFT. Cr₃C₂, which isn't taken to be a magnet, has no spin as a bare slab in those relaxations. Where that lowers it, the joined cell is also started from the lowest slab's spins, in both directions. Each cell's lowest state counts, and those single points give the energies and the levels.", "check_against_measurements": {"summary": "The works were compared with published values for 30 pairs. The 6 pairs of solid elements, whose values rest on estimated surface energies, were 0.27 J/m² off (root mean square), but the 24 of a metal on a carbide, nitride or boride, mostly measured as liquid drops and then raised by 28% (the median by which the solid metals' calculated surface energies exceed their liquids' measured surface tensions), were 1.3 J/m² too high on average, and their differences hardly beat predicting none (1.15 against 1.26 J/m²). The work functions of 41 faces, nearly all of elements, were 0.31 eV off, and 0.11 eV too low on average. Works between other compounds, and the distance, are unchecked. About a fifth of the library was added after this comparison: most of its magnets, ordered alloys and semimetals, every crystal of over 24 atoms, and those with Pr, Nd or a noble gas.", "properties": {"work of separation": {"bar": "missed, with an error in a change of 1.18 J/m², against a bar of 0.45 and 1.44 for predicting no change", "least_change_taken_as_resolved": "1.45 J/m²"}, "contact potential": {"bar": "missed, with an error in a change of 0.41 eV, against a bar of 0.30 and 0.82 for predicting no change", "least_change_taken_as_resolved": "0.45 eV"}}}, "warnings": ["Nothing tests how far the two crystals would react in time, or whether this interface could be grown. Other faces, endings or oxygen contents can give very different values."], "caution": "Some of these results are doubtful; see the notes after them.", "substrate": {"formula": "Cr3C2", "space_group": "Pnma", "lattice_lengths_A": [5.432, 2.79, 11.383], "face": "(001)", "cells_in_the_ending": 1, "outer_planes_before_relaxing": "Cr, CrC at 0.4 Å, CrC at 1.8 Å, Cr at 2.2 Å", "on_the_relaxed_bare_face": "each element's outermost atom lies at a depth of 0.0 Å for Cr and 0.4 Å for C", "bare_work_function_eV": null}, "film": {"formula": "Co", "space_group": "Fm-3m", "lattice_lengths_A": [3.502, 3.502, 3.502], "face": "(100)", "cells_in_the_ending": 1, "outer_planes_before_relaxing": "Co, Co at 1.8 Å", "note": "The lattice lengths are the unstrained crystal's, and the bare levels the strained film's.", "bare_work_function_eV": 4.47}, "fit": "5 cells of Co(100) on 2 of Cr₃C₂(001), with [031] along [100], in 30.3 Å² and 75 atoms; the film is strained by +0.8% and −1.9% in the plane and +0.6% along its normal", "values": {"work_of_separation_J_per_m2": 4.5, "shortest_distance_across_A": 2.22, "contact_potential_eV": null}, "standard_errors": {}, "definitions": {"work_of_separation_J_per_m2": "The energy to part the interface into two relaxed slabs, with the film still strained.", "shortest_distance_across_A": "The shortest distance between an atom of the substrate and one of the film.", "contact_potential_eV": "The film's work function less the substrate's, on the bare faces that join."}, "search": ["the learned potential PET-MAD, with D3's dispersion, relaxed 32 placings of 2 pairs of endings, and has a work of separation of 5.27 J/m² for this one", "Cr₃C₂ ends, before relaxing and in one cell of its face, in Cr, CrC at 0.4 Å, CrC at 1.8 Å, Cr at 2.2 Å", "the potential has no spin, and was given Ni in place of Co", "in the search, ferromagnetic Co kept its bulk's structure throughout"], "other_endings": [], "bonding": "shortest distance across 2.22 Å (Co–C, the film's atom first); contacts within 1.17 times their covalent radii and 0.7 Å of both atoms' shortest: Co–C 3.3 per nm² at 2.22 Å, Co–Cr 49.5 per nm² at 2.33–3.02 Å", "structure": {"cell_A": [[0.0, 5.432, 0.0], [-5.58, 0.0, 0.0], [0.0, 0.0, 35.84]], "symbols": "C Cr Cr C Cr Cr C C Cr Cr C Cr Cr C Cr Cr C C Cr Cr C Cr Cr C Cr Cr C C Cr Cr C Cr Cr C Cr Cr C C Cr Cr Co Co Co Co Co Co Co Co Co Co Co Co Co Co Co Co Co Co Co Co Co Co Co Co Co Co Co Co Co Co Co Co Co Co Co", "substrate_atoms": 40, "positions_from_the_learned_potential_A": [[-0.7, 3.15, 6.84], [-2.1, 1.8, 7.0], [-2.1, 4.4, 7.38], [-0.7, 0.46, 7.57], [-0.7, 2.8, 8.93], [-2.1, 0.76, 9.15], [-2.09, 4.19, 9.37], [-0.7, 1.32, 10.51], [-0.7, 4.73, 10.73], [-2.09, 2.66, 11.11], [-2.09, 4.89, 12.25], [-0.69, 1.01, 12.53], [-0.7, 3.75, 13.07], [-2.09, 2.18, 13.32], [-2.09, 5.37, 14.49], [-0.7, 2.05, 14.85], [-0.7, 4.05, 15.14], [-2.12, 1.41, 16.14], [-2.06, 3.4, 16.47], [-0.7, 0.23, 16.62], [-3.49, 3.15, 6.84], [-4.89, 1.8, 7.0], [-4.88, 4.4, 7.38], [-3.49, 0.46, 7.57], [-3.49, 2.8, 8.93], [-4.89, 0.76, 9.15], [-4.88, 4.19, 9.37], [-3.49, 1.32, 10.51], [-3.49, 4.73, 10.73], [-4.88, 2.66, 11.11], [-4.88, 4.89, 12.26], [-3.49, 1.01, 12.53], [-3.49, 3.74, 13.08], [-4.89, 2.19, 13.31], [-4.88, 5.36, 14.51], [-3.5, 2.03, 14.89], [-3.49, 3.99, 15.13], [-4.86, 1.38, 16.09], [-4.92, 3.46, 16.48], [-3.42, 0.01, 16.62], [-0.26, 2.35, 29.0], [-4.17, 1.8, 27.24], [-0.26, 2.35, 25.48], [-4.17, 1.8, 23.71], [-0.26, 2.35, 21.95], [-4.17, 1.8, 20.19], [-0.26, 2.35, 18.43], [-3.61, 3.43, 29.0], [-1.93, 2.89, 27.24], [-3.61, 3.43, 25.48], [-1.93, 2.89, 23.71], [-3.61, 3.43, 21.95], [-1.93, 2.89, 20.19], [-3.61, 3.43, 18.43], [-4.72, 0.17, 29.0], [-3.05, 5.06, 27.24], [-4.72, 0.17, 25.48], [-3.05, 5.06, 23.71], [-4.72, 0.17, 21.95], [-3.05, 5.06, 20.19], [-4.72, 0.17, 18.43], [-2.49, 1.26, 29.0], [-0.82, 0.72, 27.24], [-2.49, 1.26, 25.48], [-0.82, 0.72, 23.71], [-2.49, 1.26, 21.95], [-0.82, 0.72, 20.19], [-2.49, 1.26, 18.43], [-1.38, 4.52, 29.0], [-5.28, 3.98, 27.24], [-1.38, 4.52, 25.48], [-5.28, 3.98, 23.71], [-1.38, 4.52, 21.95], [-5.28, 3.98, 20.19], [-1.38, 4.52, 18.43]], "relaxed_positions_A": [[-0.7, 3.15, 6.84], [-2.1, 1.8, 7.0], [-2.1, 4.4, 7.38], [-0.7, 0.46, 7.57], [-0.7, 2.8, 8.93], [-2.1, 0.76, 9.15], [-2.09, 4.19, 9.37], [-0.7, 1.32, 10.51], [-0.7, 4.73, 10.73], [-2.09, 2.66, 11.11], [-2.1, 4.88, 12.28], [-0.7, 1.0, 12.56], [-0.7, 3.73, 13.12], [-2.1, 2.17, 13.4], [-2.09, 5.35, 14.57], [-0.7, 2.04, 14.93], [-0.7, 4.04, 15.23], [-2.11, 1.41, 16.26], [-2.08, 3.42, 16.57], [-0.68, 0.19, 16.73], [-3.49, 3.15, 6.84], [-4.89, 1.8, 7.0], [-4.88, 4.4, 7.38], [-3.49, 0.46, 7.57], [-3.49, 2.8, 8.93], [-4.89, 0.76, 9.15], [-4.88, 4.19, 9.37], [-3.49, 1.32, 10.51], [-3.49, 4.73, 10.73], [-4.88, 2.66, 11.11], [-4.88, 4.88, 12.28], [-3.49, 1.0, 12.57], [-3.49, 3.72, 13.13], [-4.89, 2.18, 13.4], [-4.88, 5.35, 14.56], [-3.51, 2.03, 14.96], [-3.48, 4.01, 15.22], [-4.89, 1.44, 16.26], [-4.89, 3.51, 16.59], [-3.47, 0.09, 16.74], [-0.16, 2.33, 29.17], [-4.06, 1.78, 27.41], [-0.16, 2.33, 25.65], [-4.06, 1.78, 23.88], [-0.15, 2.32, 22.13], [-4.04, 1.79, 20.34], [-0.06, 2.28, 18.52], [-3.5, 3.41, 29.17], [-1.83, 2.87, 27.41], [-3.5, 3.41, 25.65], [-1.83, 2.87, 23.88], [-3.5, 3.42, 22.12], [-1.83, 2.85, 20.39], [-3.5, 3.48, 18.66], [-4.62, 0.16, 29.17], [-2.95, 5.04, 27.41], [-4.62, 0.16, 25.65], [-2.95, 5.04, 23.88], [-4.62, 0.16, 22.11], [-2.93, 5.08, 20.37], [-4.67, 0.11, 18.74], [-2.39, 1.24, 29.17], [-0.71, 0.7, 27.41], [-2.39, 1.24, 25.65], [-0.71, 0.7, 23.88], [-2.4, 1.24, 22.14], [-0.73, 0.72, 20.37], [-2.31, 1.38, 18.48], [-1.27, 4.5, 29.17], [-5.18, 3.96, 27.41], [-1.27, 4.5, 25.65], [-5.18, 3.96, 23.88], [-1.27, 4.5, 22.12], [-5.18, 3.92, 20.39], [-1.27, 4.45, 18.69]], "largest_force_eV_per_A": 0.058}, "spins_of_the_non_magnet": ["from the spins that it had in the joined cell, Cr₃C₂'s bare slab keeps up to 2.1 µB on Cr, by Hirshfeld's partition, and 1.2 µB in all, and lies 0.77 J/m² below its state with no spin", "from that slab's spins, the joined cell gains next to nothing"], "notes_on_the_results": {"warnings": ["Cr₃C₂ is taken to have no magnetic order, and its bulk was relaxed with no spin, though r²SCAN may give it a moment.", "The atoms weren't relaxed again with those spins, and only a few collinear starts were tried. r²SCAN often favours magnetism too much, and the real crystal may have none.", "These values can't be compared with those of a calculation that gives Cr₃C₂ no spin.", "The comparison with measurements was made on an earlier build than these single points, and wasn't repeated on theirs.", "DFT also relaxed another pair of endings, which ranked 1.00 J/m² behind before those spins were tried. That is more than the spins are likely to make up, so it wasn't run with them, and its values aren't given."], "why_null": "Values of bare_work_function_eV and contact_potential_eV that aren't known to be sound are left out."}, "run_times": ["structure search with the learned potential PET-MAD and D3 (75 atoms): 173 s on 16 vCPUs (AMD EPYC).", "r²SCAN+rVV10 relaxation of a slab in our DFT code, 5 runs (35 to 75 atoms): 61 to 3,332 s each on 16 vCPUs (AMD EPYC, Intel Xeon).", "r²SCAN+rVV10 single point of a slab in our DFT code, 5 runs (35 to 75 atoms): 31 to 691 s each on 16 vCPUs (AMD EPYC, Intel Xeon).", "r²SCAN+rVV10 single point of a slab in our DFT code (40 atoms): 134 s on 8 vCPUs (Intel Xeon).", "r²SCAN+rVV10 single point of a slab, with spin, in our DFT code, 4 runs (35 to 40 atoms): 120 to 2,863 s each on 8 vCPUs (Intel Xeon).", "r²SCAN+rVV10 single point of a slab, with spin, in our DFT code, 3 runs (75 atoms): 611 to 1,088 s each on 16 vCPUs (Intel Xeon)."]}